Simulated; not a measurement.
{"formula": "Ti3TaGe2C2", "space_group": "P3m1", "property": "electric field gradients and quadrupole couplings", "method": {"name": "r²SCAN", "program": "dft", "known_error": "In our tests on 74 crystals, 83 quadrupole couplings of various elements lay typically 10% from the measured ones, and within 25% four times in five, though small ones can be far off."}, "notes": ["The gradients are for atoms at rest. Vzz is the tensor's principal value of largest size. A coupling is the size of eQVzz/h, for the isotope's tabulated quadrupole moment Q (Stone, IAEA, INDC(NDS)-0833, 2021). A site's number counts its element's sites in the structure's order.", "Spin–orbit coupling is left out, which can move the gradients at and beside Ta. In our tests it moved some heavy elements' by next to nothing, and Bi's in Bi₂Se₃ by over half."], "caution": "Some of these results are doubtful; see the notes after them.", "structure": {"cell": {"a": 3.1, "c": 12.947}, "sites": [["Ti", "1a", 0, 0, 0], ["Ti", "1a", 0, 0, 0.318], ["Ti", "1b", "1/3", "2/3", 0.4956], ["Ta", "1b", "1/3", "2/3", 0.8151], ["Ge", "1a", 0, 0, 0.653], ["Ge", "1b", "1/3", "2/3", 0.1589], ["C", "1c", "2/3", "1/3", 0.4065], ["C", "1c", "2/3", "1/3", 0.9119]], "relaxed_in": "r²SCAN", "starting_structure": "a calculated one, made by putting other elements into a structure from the Materials Project or the Crystallography Open Database and relaxing it with the learned potential PET-OMat"}, "values": {"sites": {"Ti1": {"Vzz_1e21_V_per_m2": 0.86, "asymmetry": 0.0, "Vzz_axis": "along c", "isotope": "49Ti", "quadrupole_coupling_size_MHz": 5.11, "highest_NQR_line_MHz": 1.09}, "Ti2": {"Vzz_1e21_V_per_m2": 1.14, "asymmetry": 0.0, "Vzz_axis": "along c", "isotope": "49Ti", "quadrupole_coupling_size_MHz": 6.78, "highest_NQR_line_MHz": 1.45}, "Ti3": {"Vzz_1e21_V_per_m2": 1.45, "asymmetry": 0.0, "Vzz_axis": "along c", "isotope": "49Ti", "quadrupole_coupling_size_MHz": 8.68, "highest_NQR_line_MHz": 1.86}, "Ta": {"Vzz_1e21_V_per_m2": 2.91, "asymmetry": 0.0, "isotope": "181Ta", "quadrupole_coupling_size_MHz": 223, "highest_NQR_line_MHz": 47.8}, "Ge1": {"Vzz_1e21_V_per_m2": -18.4, "asymmetry": 0.0, "isotope": "73Ge", "quadrupole_coupling_size_MHz": 87.1, "highest_NQR_line_MHz": 14.5}, "Ge2": {"Vzz_1e21_V_per_m2": -20.7, "asymmetry": 0.0, "isotope": "73Ge", "quadrupole_coupling_size_MHz": 98.1, "highest_NQR_line_MHz": 16.4}, "C1": {"Vzz_1e21_V_per_m2": 0.13, "asymmetry": 0.0}, "C2": {"Vzz_1e21_V_per_m2": 0.19, "asymmetry": 0.0}}}, "ground_state": {"method": "r²SCAN", "program": "dft", "energy_above_hull_meV_per_atom": 6, "magnetic_order": "none"}, "notes_on_the_results": {"notes": ["At Ta, Ge1, Ge2, C1 and C2, a coarser mesh of k-points may change the gradient by up to a quarter, or by 0.04 × 10²¹ V/m² where it is small."]}, "run_times": {"this_property": ["r²SCAN single point with electric field gradients (8 atoms, 4,500 k-points): 22 s on 16 vCPUs (AMD EPYC).", "r²SCAN single point with electric field gradients (8 atoms, 1,764 k-points): 52 s on 4 vCPUs (AMD EPYC).", "Together these used 9.3 vCPU-minutes."]}}